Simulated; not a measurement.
{"formula": "Na4PbGe2Te6", "space_group": "C2", "property": "orbital make-up of the electronic states", "method": {"name": "r²SCAN+rVV10, with Löwdin's projections of the states", "program": "our DFT code", "known_error": "In our tests on 61 crystals, our DFT code and VASP agreed within 0.05 eV on a centre and 1 point on a share nine times in ten, but another choice of orbitals often changes a share by 10 to 60% of itself, and typically moves a centre by 0.1 eV, or by 0.3 for an early metal's d and 0.7 for a metal's p."}, "notes": ["Our DFT code projects the states on free atoms' orbitals, made orthogonal by Löwdin's method, and our own script averages over energy, so counts and shares are approximate.", "A shell's centre is the mean energy of the middle 80% of its filled states, over all its element's atoms, and its marks are the means around their 10% and 90% points. Its count includes its share of the bonds, so a formally empty shell has one too.", "Energies are from the valence-band top, and states are counted down to −17 eV. A shell may have gaps between its marks, so its centre is a mean and needn't be a level. Weight in a distant band can pull a mark far out, and the centre too.", "The shares of the highest filled and the lowest empty state are means over any states that are degenerate with them. Those within 0.3 eV can differ, since a flatter band nearby can outweigh that state.", "The rest of the states lies in shells that aren't named, such as most elements' outer s, or in no orbital, as between the atoms. Most metals' empty p shells aren't projected on, so their neighbours' counts and shares take in part of that weight.", "These states are calculated without spin–orbit coupling, which would split Pb 6p and Te 5p.", "The remaining notes are on the crystal's structure and ground state.", "Without spin–orbit coupling, the gap in r²SCAN+rVV10 of a compound of Pb, Bi or Po can be far wider than the real one, as it is in PbTe and Bi₂Te₃.", "With spin–orbit coupling a gap in r²SCAN+rVV10 is usually too narrow, so it needn't be nearer the real one than the gap without."], "values": {"filled_shells": {"Pb 6s": {"electrons_per_atom": 2.0, "centre_eV": -7.2, "lower_mark_eV": -9.6, "upper_mark_eV": -1.6}, "Pb 6p": {"electrons_per_atom": 1.8, "centre_eV": null, "lower_mark_eV": null, "upper_mark_eV": -1.4}, "Ge 4s": {"electrons_per_atom": 1.4, "centre_eV": -9.14, "lower_mark_eV": -12.2, "upper_mark_eV": -5.5}, "Ge 4p": {"electrons_per_atom": 2.5, "centre_eV": null, "lower_mark_eV": null, "upper_mark_eV": -1.7}, "Te 5s": {"electrons_per_atom": 1.8, "centre_eV": -10.41, "lower_mark_eV": -11.7, "upper_mark_eV": -6.8}, "Te 5p": {"electrons_per_atom": 4.7, "centre_eV": -1.75, "lower_mark_eV": -4.1, "upper_mark_eV": -0.5}}, "shares_within_0.3_eV_of_the_valence_band_top_percent": {"Te 5p": 84, "Pb 6s": 10, "Ge 4p": 2, "Ge 4s": 1, "Pb 6p": 1, "the rest": 3}, "shares_within_0.3_eV_of_the_conduction_band_bottom_percent": {"Te 5p": 54, "Ge 4s": 25, "Te 5s": 3, "Pb 6p": 3, "Ge 4p": 1, "the rest": 13}, "shares_of_the_highest_filled_state_percent": {"Te 5p": 84, "Pb 6s": 10, "Ge 4s": 2, "Ge 4p": 1, "the rest": 2}, "shares_of_the_lowest_empty_state_percent": {"Te 5p": 50, "Ge 4s": 25, "Te 5s": 4, "Pb 6p": 3, "Ge 4p": 2, "the rest": 16}}, "structure": {"cell": {"a": 7.626, "b": 13.206, "c": 8.425, "beta": 107.54}, "sites": [["Na", "2a", 0, 0, 0], ["Na", "2a", 0, 0.3264, 0], ["Na", "2a", 0, 0.6642, 0], ["Na", "2b", 0, 0.4964, 0.5], ["Pb", "2b", 0, 0.1637, 0.5], ["Ge", "4c", 0.05, 0.8304, 0.6522], ["Te", "4c", 0.2413, 0.8315, 0.2527], ["Te", "4c", 0.2458, 0.9911, 0.7494], ["Te", "4c", 0.2409, 0.6676, 0.7461]], "relaxed_in": "r²SCAN+rVV10", "starting_structure": "a guess, made by putting other elements into another crystal's structure, and relaxing or resizing it with learned potentials"}, "ground_state": {"method": "r²SCAN+rVV10", "program": "our DFT code", "energy_above_hull_meV_per_atom": 0, "magnetic_order": "none"}, "notes_on_the_results": {"notes": ["Part of Pb 6p lies far down, among the s bands, which pull its lower mark down to −9.3 eV, and can pull its centre too, which comes out at −2.90 eV, so neither is given as a value.", "Part of Ge 4p lies far down, among the s bands, which pull its lower mark down to −10.6 eV, and can pull its centre too, which comes out at −4.42 eV, so neither is given as a value."]}, "run_times": {"this_property": ["Our DFT code, r²SCAN+rVV10 single point with density of states (13 atoms, 48 k-points, 567-point k-mesh for the density of states): 1.9 min on 16 vCPUs (Intel Xeon)."]}}